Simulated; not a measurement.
{"formula": "ZrN", "space_group": "Fm-3m", "property": "relaxed structure and ground state", "method": {"name": "LDA", "program": "dft", "in_general": "The crystal is relaxed with density functional theory in a plane-wave PAW code, using LDA, the local density approximation, with spin. DFT starts from a learned potential's guess (PET-MAD or PET-OMat) where that lies near the starting structure, and from the starting structure too where the guess goes far. A few collinear magnetic orders are tried wherever a moment survives, and the relaxation keeps the starting symmetry unless such an order lowers it. All this is at 0 K, for perfectly ordered crystals, without zero-point energy, spin–orbit coupling, a Hubbard U or long-range dispersion forces.", "caveats": ["Its PAW files were made for PBE, and in tests two programs' LDA formation energies typically differed by 0.01 eV per atom, and by 0.02 in oxides."]}, "values": {"volume_Å3_per_atom": 11.58, "density_g_per_cm3": 7.55, "formation_energy_eV_per_atom": -2.143, "band_gap_eV": 0.0, "magnetic_order": "none"}, "structure": {"cell": {"a": 4.525}, "sites": [["Zr", "4a", 0, 0, 0], ["N", "4b", 0.5, 0.5, 0.5]], "relaxed_in": "LDA", "starting_structure": "a measured one from the Crystallography Open Database", "before_relaxation": {"space_group": "Fm-3m", "cell": {"a": 4.578}, "sites": [["Zr", "4a", 0, 0, 0], ["N", "4b", 0.5, 0.5, 0.5]]}}, "measured": ["Measured at an unlisted temperature: a = 4.578 Å (Monatshefte für Chemie 106, 1137, 1975; COD 1538058). The relaxed volume is 3.4% smaller."], "notes_on_the_results": {"notes": ["Relaxed ZrN: space group Fm-3m, 2 atoms in the primitive cell, 11.58 Å³ per atom, 7.55 g/cm³", "Neighbours: Zr has 6 N at 2.26 Å and 12 Zr at 3.20 Å [ZrN₆ octahedron]. N has 6 Zr at 2.26 Å.", "Formation energy: −2.143 eV per atom, from ω-Zr (space group P6/mmm; LDA puts this form 15 meV per atom lower than hcp Zr) and N₂ molecules.", "Magnetism: no moments. No lower state came from starting with parallel spins.", "Band gap (LDA): none, so it is a metal. The density of states at the Fermi level, averaged over about 0.1 eV, is 0.32 per eV per atom."]}, "run_times": {"this_calculation": ["LDA single point, 4 runs (2 atoms): from 1 s (7×7×7 k-mesh, spin-polarised) to 2 s (13×13×13 k-mesh, spin-polarised, light settings) on 4 vCPUs, summing to 5 s.", "LDA relaxation, 2 runs (2 atoms): 2 s (21×21×21 k-mesh, 2 steps) and 3 s (16×16×16 k-mesh, 4 steps) on 4 vCPUs (AMD EPYC).", "LDA single point with band energies (2 atoms, 12×12×12 k-mesh, bands at 298 k-points): 1 s on 4 vCPUs (AMD EPYC).", "Together these used 44 vCPU-seconds."]}}